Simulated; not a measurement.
{"formula": "InGaS3", "space_group": "P6_1", "property": "band gap", "method": {"name": "HSE06, without phonons or spin–orbit coupling, but for the values that name the coupling", "program": "dft", "known_error": "In our tests on 150 semiconductors to which it gave 1 to 4 eV, HSE06 missed the measured gap by 0.3 eV on average, and was up to about 1 eV too narrow in ionic ones."}, "notes": ["HSE06's band edges were sought on its k-mesh, at points where the ground state's bands lie at or near their edges, and where its own levels pointed to a narrower gap. So a place that symmetry doesn't fix is usually taken from those bands, and is only rough.", "Coordinates of k are in the reciprocal axes of the conventional cell."], "values": {"band_gap_eV": 3.16, "gap_type": "indirect", "valence_top_at": "near k = (0.06, 0.11, 0.33)", "conduction_bottom_at": "Γ", "least_direct_gap_eV": 3.2, "least_direct_gap_at": "Γ", "band_gap_with_spin_orbit_eV": 3.16}, "measured": ["Measured: band gap 2.73 eV (imaging spectroscopic ellipsometry)."], "structure": {"cell": {"a": 6.777, "c": 18.056}, "sites": [["In", "6a", 0.003, 0.3323, 0], ["Ga", "6a", 0.0152, 0.3319, 0.6387], ["S", "6a", 0.0021, 0.7074, 0.011], ["S", "6a", 0.0295, 0.6596, 0.3523], ["S", "6a", 0.0399, 0.366, 0.1489]], "relaxed_in": "r²SCAN", "starting_structure": "a calculated one from the Materials Cloud three-dimensional crystals database, as copied in the data set Massive Atomic Diversity"}, "ground_state": {"method": "r²SCAN", "program": "dft", "energy_above_hull_meV_per_atom": 0, "band_gap_eV": 2.62, "magnetic_order": "none"}, "notes_on_the_results": {"notes": ["At their nearest, the two edges' k-points lie 0.20 Å⁻¹ apart.", "Spin–orbit coupling doesn't change the gap in r²SCAN on this structure, and so is taken not to change HSE06's."]}, "run_times": {"this_property": ["HSE06 single point with band energies (30 atoms, 32 k-points, bands at 3 k-points): 63 s on 32 vCPUs (AMD EPYC).", "r²SCAN+SOC single point with band energies (30 atoms, 32 k-points, with a search for the band edges over many further k-points): 2.2 min on 16 vCPUs (AMD EPYC).", "Together these used 69 vCPU-minutes.", "Of these, the runs added for a study of the band edges with spin–orbit coupling (methods run: r²SCAN+SOC) used 35 vCPU-minutes.", "A calculation may also rest on runs that weren't added for it."]}}